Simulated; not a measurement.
{"formula": "PbMgMnCl6", "space_group": "P-31c", "property": "magnetic ordering temperature, exchange couplings and magnons", "method": {"name": "r²SCAN+U+rVV10 (U = 1.7 eV on Mn) fit to collinear orders' energies, with a classical Monte Carlo", "program": "The DFT code and UppASD 6.0.2", "known_error": "On oxides and fluorides with a U it was mostly too low, and came within a quarter of the measured ordering temperature for 7 of 9 in our first test but only 1 of 11 in a second, where it gave 0.1 to 2 times the measured one, and it was far too high for a ferromagnetic iodide."}, "notes": ["The couplings are from the energies of collinear orders, with the relaxed crystal held. 9 runs were made, in cells of up to 36 atoms. The k-meshes have 12 to 32 points.", "The Curie–Weiss temperature is much rougher than an ordering temperature, and can have the wrong sign where couplings compete.", "With the same couplings, quantum spins S would have mean-field and Curie–Weiss temperatures (S + 1)/S times as large as these classical ones.", "With a U the couplings and magnons may still be too strong. Classical spins order too low, which can hide that in the temperature.", "The values leave out spin–orbit coupling.", "The remaining notes are on the crystal's structure and ground state.", "In our tests on five chlorides and bromides, the gap in r²SCAN with a U was up to 1.5 eV too narrow.", "With spin–orbit coupling a gap in r²SCAN+U+rVV10 is usually too narrow, so it needn't be nearer the real one than the gap without.", "r²SCAN+U+rVV10 can choose the wrong magnetic order, or give one to a crystal that really has none."], "caution": "Some of these results are doubtful; see the notes after them.", "values": {"neel_temperature_K": null}, "structure": {"cell": {"a": 6.505, "c": 12.313}, "sites": [["Pb", "2b", 0, 0, 0], ["Mg", "2c", "1/3", "2/3", 0.25], ["Mn", "2d", "2/3", "1/3", 0.25], ["Cl", "12i", 0.0039, 0.3666, 0.1345]], "relaxed_in": "r²SCAN+U+rVV10 (U = 1.7 eV on Mn)", "starting_structure": "a calculated one from the Alexandria database"}, "ground_state": {"method": "r²SCAN+U+rVV10", "program": "dft", "energy_above_hull_meV_per_atom": 21, "magnetic_order": "antiferromagnetic"}, "notes_on_the_results": {"notes": ["The fit is too poor for any of the figures below to be given as a value. Such a misfit comes from couplings of more than two spins, from orbitals that are filled differently in different orders, or from longer couplings than could be fitted.", "They are fitted to E = −Σ J e·e over pairs of unit vectors, so a positive J favours parallel spins. There are 2 couplings, out to 7.2 Å, which take in those of longer bonds. Of the couplings, 1 is too small to tell from none, and taken as none. The fit misses the energies by 0.22 meV per spin, where those energies span 0.55 meV per spin. The spins are Mn 5.0 μB, by the orders' net moments.", "The chief couplings in meV, each with the first atom's number of such neighbours and how their spins lie: Mn–Mn −0.07 (6 at 7.21 Å, opposed).", "All of one atom's couplings add up to: Mn +0.44 meV. In such a sum each counts as positive where it favours this order. In the model, parallel spins lie 0.44 meV per spin above this order, with the structure held.", "In the model this order is stable against every small turn, so no spiral, canting or other order lies lower.", "In a classical Monte Carlo (UppASD) it orders at 1.2 K, against 1.7 K in mean field. The Curie–Weiss temperature is −1.7 K for these classical spins.", "Magnons, by UppASD's linear spin-wave theory without anisotropy: their band is 0.18 meV wide, and long waves travel at 0.17 km/s in the fastest direction and 0.07 in the slowest."]}, "run_times": {"this_property": ["r²SCAN+U+rVV10 single point, 2 runs (18 atoms, 32 k-points, spin-polarised): 11 to 24 s each on 4 vCPUs.", "r²SCAN+U+rVV10 single point, 7 runs (36 atoms, spin-polarised): from 8 s (16 k-points) to 24 s (12 k-points) on 16 vCPUs, summing to 1.8 min.", "UppASD, classical Heisenberg Monte Carlo temperature scan with the model's ground state and spin waves (2 spins and 6 couplings per cell, supercells of some thousands of spins): 15 s on 16 vCPUs (Intel Xeon).", "Together these used 35 vCPU-minutes."]}}